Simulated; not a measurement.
{"formula": "CoPt12Cu3", "space_group": "P4/mmm", "property": "orbital make-up of the electronic states", "method": {"name": "r²SCAN, with Löwdin's projections of the states", "program": "our DFT code", "known_error": "In our tests on 61 crystals, our DFT code and VASP agreed within 0.05 eV on a centre and 1 point on a share nine times in ten, but another choice of orbitals often changes a share by 10 to 60% of itself, and typically moves a centre by 0.1 eV, or by 0.3 for an early metal's d and 0.7 for a metal's p."}, "notes": ["Our DFT code projects the states on free atoms' orbitals, made orthogonal by Löwdin's method, and our own script averages over energy, so counts and shares are approximate.", "A shell's centre is the mean energy of the middle 80% of its filled states, over all its element's atoms, and its marks are the means around their 10% and 90% points. Its count includes its share of the bonds, so a formally empty shell has one too.", "Energies are from the Fermi level, and states are counted down to −12 eV. A shell may have gaps between its marks, so its centre is a mean and needn't be a level. Weight in a distant band can pull a mark far out, and the centre too.", "Densities of states are of both spins, and are converged to about 5%, except beside narrow peaks and in dips. Those at the Fermi level are averaged over about 0.1 eV, so beside a steep edge they take in its tail.", "The rest of the states lies in shells that aren't named, such as most elements' outer s, or in no orbital, as between the atoms. Most metals' empty p shells aren't projected on, so their neighbours' counts and shares take in part of that weight.", "These states are calculated without spin–orbit coupling, which would split Pt 5d.", "The remaining notes are on the crystal's structure and ground state.", "r²SCAN puts the magnetic metals Cr, Fe and Co too low in energy beside many of their compounds, so one that has been made can seem unstable, most of all where that element is among its competing phases.", "r²SCAN can give a metal moments that are too large, or that the real one lacks, and can choose the wrong order."], "values": {"filled_shells": {"Co 3d": {"electrons_per_atom": 7.5, "centre_eV": -2.9, "lower_mark_eV": -5.3, "upper_mark_eV": -0.7}, "Pt 5d": {"electrons_per_atom": 9.0, "centre_eV": -3.5, "lower_mark_eV": -6.1, "upper_mark_eV": -0.9}, "Cu 3d": {"electrons_per_atom": 9.7, "centre_eV": -2.32, "lower_mark_eV": -4.2, "upper_mark_eV": -0.9}}, "states_at_the_fermi_level_per_eV_per_atom": 0.8, "mean_states_per_eV_per_atom_in_ranges_from_the_fermi_level": {"−1.5 to 0 eV": 1.32, "−0.3 to 0 eV": 0.72, "0 to 0.3 eV": 0.86, "0 to 1.5 eV": 0.54}, "shares_at_the_fermi_level_percent": {"Pt 5d": 76, "Cu 3d": 6, "Co 3d": 4, "the rest": 14}, "states_at_the_fermi_level_per_eV_per_atom_of_its_element": {"Co 3d": 0.49, "Pt 5d": 0.81, "Cu 3d": 0.26}}, "structure": {"cell": {"a": 3.863, "c": 15.48}, "sites": [["Co", "1a", 0, 0, 0], ["Pt", "1c", 0.5, 0.5, 0], ["Pt", "1d", 0.5, 0.5, 0.5], ["Pt", "2h", 0.5, 0.5, 0.25], ["Pt", "4i", 0, 0.5, 0.1249], ["Pt", "4i", 0, 0.5, 0.3751], ["Cu", "1b", 0, 0, 0.5], ["Cu", "2g", 0, 0, 0.2507]], "relaxed_in": "r²SCAN", "starting_structure": "a calculated one from the Alexandria database"}, "ground_state": {"method": "r²SCAN", "program": "our DFT code", "energy_above_hull_meV_per_atom": 1, "magnetic_order": "antiferromagnetic"}, "notes_on_the_results": {"notes": ["Within 1.5 eV of the Fermi level the density of states, per eV and atom and averaged over about 0.1 eV, is highest (2.16) at −0.85 eV. Within 1.5 eV of the Fermi level it is lowest (0.19) at the upper end of that range."]}, "run_times": {"this_property": ["Our DFT code, r²SCAN single point with density of states (32 atoms, 225 k-points, 1,377-point k-mesh for the density of states, spin-polarised): 10 min on 16 vCPUs (Intel Xeon)."]}}